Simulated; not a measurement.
{"formula": "AlCrS3", "space_group": "Cmc2_1", "property": "lattice thermal conductivity", "of": {"temperature_K": 300}, "method": {"name": "the phonons' Boltzmann equation with three-phonon, four-phonon and isotope scattering but none by spins, and wave-like tunnelling between branches, on forces from r²SCAN+rVV10", "program": "The DFT code, phono3py 4.13 and FourPhonon 1.3, with our own scripts for the force constants", "known_error": "In our test of r²SCAN+rVV10 near 300 K on 14 crystals of layers or chains, and none of molecules, it was typically a factor of 1.4 from the measured value, and mostly too high. None of those was a metal or a magnet, or held hydrogen."}, "notes": ["The conductivity is a mean over directions, for the perfect lattice as it is at 0 K, whether or not that survives to this temperature.", "The force constants were fitted to the forces in 142 randomly displaced supercells, with Born charges found by perturbation theory with PBEsol+U, on the crystal as relaxed in that, with a U of 2.8 eV on Cr.", "Across weak bonds the value is the least sure: in three layered crystals, other random supercells moved it by 11 to 24%, and the ratio of the best direction to the worst by up to 37%.", "The forces are those of the ferromagnetic state that was calculated, at 0 K. Heat that the spins carry is left out, and so is their scattering of phonons. That scattering would lower the lattice's part, above all where the spins are disordered. In our test at 300 K, MnF₂, MnO and MnTe, and NiO and Fe₂O₃ with a U, came out at 0.7 to 1.4 times their measured conductivities, but Cr₂O₃ at 3.4 times.", "The strongest bonds set the cubic forces' share, which says little of a loosely held atom.", "The carriers' medians are weighted by the heat that each mode carries, and that of the free path needn't be the product of the other two. These medians follow whichever modes still carry the heat, so more scattering can raise them.", "The carriers' speed along a direction is only its part that way, and the figures that name no direction are of the mean.", "Branches are counted from the lowest at each wavevector.", "The phonons' mesh has 918 wavevectors, and a listed mode's share of the heat is that of all its equivalent wavevectors together. The modes nearest Γ also stand for the longer waves that the mesh misses, so their shares, and those of the lowest frequencies, depend on the mesh.", "The grains' walls are taken to scatter every phonon. The values by axis within one grain include tunnelling.", "The crystal is taken as perfectly ordered, and any mixing of its elements on one kind of site, as in a solid solution, would usually lower the conductivity, and greatly if their masses differ widely.", "An element's sites are numbered in the order in which the structure lists them.", "The heat capacity and the diffusivity too are the vibrations' alone.", "Wavevectors q are in the reciprocal axes of the conventional cell. After ≡ comes the shortest equivalent one.", "The remaining notes are on the crystal's structure and ground state.", "Without a U, the gap in r²SCAN+rVV10 of a compound with moments on an open d shell can be several times too narrow.", "r²SCAN+rVV10 can choose the wrong magnetic order, or give one to a crystal that really has none."], "caution": "The crystal's structure or ground state is in some doubt; see the notes after the results.", "structure": {"cell": {"a": 3.596, "b": 18.402, "c": 5.832}, "sites": [["Al", "4a", 0, 0.1182, 0], ["Cr", "4a", 0, 0.3282, 0.0683], ["S", "4a", 0, 0.1111, 0.3778], ["S", "4a", 0, 0.2253, 0.8021], ["S", "4a", 0, 0.4324, 0.3334]], "relaxed_in": "r²SCAN+rVV10", "starting_structure": "a calculated one from the Alexandria database"}, "values": {"conductivity_W_per_m_K": 22, "conductivity_by_axis_W_per_m_K": {"a": 38, "b": 2.1, "c": 27}, "isotopically_pure_conductivity_W_per_m_K": 23, "conductivity_in_100_nm_grains_W_per_m_K": 11, "conductivity_by_axis_within_one_100_nm_grain_W_per_m_K": {"a": 20, "b": 0.74, "c": 12}, "frequency_below_which_heat_is_carried_in_100_nm_grains_cm-1": {"50%": 106, "90%": 187}, "percent_of_heat_by_the_lowest_three_branches_in_100_nm_grains": 57, "lattice_thermal_diffusivity_mm2_per_s": 12, "isochoric_heat_capacity_MJ_per_m3_K": 1.83, "heat_carriers": {"median_free_path_nm": 130, "median_speed_km_per_s": 3.4, "median_lifetime_ps": 32, "percent_of_heat_capacity_that_carries_half_the_heat": 1.4}, "heat_carriers_along_the_best_direction": {"median_speed_km_per_s": 2.8, "median_lifetime_ps": 24, "percent_of_heat_capacity_that_carries_half_the_heat": 1.5}, "heat_carriers_along_the_worst_direction": {"median_speed_km_per_s": 1.9, "median_lifetime_ps": 65, "percent_of_heat_capacity_that_carries_half_the_heat": 0.08}, "frequency_below_which_heat_is_carried_cm-1": {"50%": 70, "90%": 164}, "percent_of_heat_by_frequency_cm-1": {"0 to 40": 18, "40 to 60": 27, "60 to 80": 10, "80 to 100": 12, "100 to 120": 10, "120 to 140": 6, "140 to 160": 5, "160 to 180": 5, "180 to 200": 2, "over 200": 4}, "percent_of_heat_by_branch": {"1": 19, "2": 28, "3": 29, "4": 5, "5": 3, "6": 4, "7 to 30": 13}, "modes_that_carry_the_most_heat": [{"branch": 3, "at": "q = (0, 1/3, 1/9)", "equivalent_wavevectors": 4, "frequency_cm-1": 46, "speed_km_per_s": 6.7, "lifetime_ps": 94, "percent_of_heat": 3.1}, {"branch": 3, "at": "q = (1/17, 1/3, 0)", "equivalent_wavevectors": 4, "frequency_cm-1": 40, "speed_km_per_s": 6.0, "lifetime_ps": 110, "percent_of_heat": 2.8}, {"branch": 3, "at": "q = (1/17, 0, 0)", "equivalent_wavevectors": 2, "frequency_cm-1": 37, "speed_km_per_s": 6.6, "lifetime_ps": 170, "percent_of_heat": 2.7}, {"branch": 3, "at": "q = (0, 0, 1/9)", "equivalent_wavevectors": 2, "frequency_cm-1": 46, "speed_km_per_s": 7.0, "lifetime_ps": 120, "percent_of_heat": 2.6}, {"branch": 3, "at": "q = (1/17, 1/3, 1/9)", "equivalent_wavevectors": 8, "frequency_cm-1": 58, "speed_km_per_s": 6.2, "lifetime_ps": 52, "percent_of_heat": 2.5}, {"branch": 2, "at": "q = (1/17, 1/3, 1/9)", "equivalent_wavevectors": 8, "frequency_cm-1": 37, "speed_km_per_s": 3.9, "lifetime_ps": 120, "percent_of_heat": 2.4}, {"branch": 2, "at": "q = (1/17, 0, 1/9)", "equivalent_wavevectors": 4, "frequency_cm-1": 35, "speed_km_per_s": 4.1, "lifetime_ps": 140, "percent_of_heat": 1.7}, {"branch": 3, "at": "q = (1/17, 0, 1/9)", "equivalent_wavevectors": 4, "frequency_cm-1": 57, "speed_km_per_s": 6.4, "lifetime_ps": 57, "percent_of_heat": 1.7}], "heat_capacity_weighted_anharmonic_linewidth_percent_of_frequency": 0.56, "cubic_forces_at_classical_thermal_displacements_percent_of_harmonic": 15, "four_phonon_percent_of_heat_carrying_phonons_scattering": 4, "tunnelling_percent_of_conductivity": 0}, "ground_state": {"method": "r²SCAN+rVV10", "program": "dft", "energy_above_hull_meV_per_atom": 13, "magnetic_order": "ferromagnetic"}, "notes_on_the_results": {"notes": ["The conductivity would be 5% higher without four-phonon scattering, and 6% lower in the relaxation-time approximation.", "Our own correction for the longest sound waves, which phono3py's mesh samples poorly, gives 10% of the conductivity.", "By the fitted force constants, the lowest optical mode at Γ is 83 cm⁻¹, moving the atoms mostly along a, with 51% of its kinetic energy on S (29% on S3 and 16% on S1), 25% on Al and 24% on Cr; and the lowest mode of the waves that double the cell, at the zone-boundary point q = (1, 0, 0) ≡ (0, 1, 0), is 19 cm⁻¹, moving the atoms mostly along c, with 54% of its kinetic energy on S (18% on S2 and 18% on S1), 30% on Cr and 15% on Al. Under 40 cm⁻¹ the fit can be off by tens of cm⁻¹, and can hide a weak instability. A mode can be low because its atoms are heavy, so these shares needn't show which atom is held most loosely.", "A separate calculation of its harmonic spectrum, by frozen waves, found no imaginary mode at its own wavevectors.", "The remaining notes are on the crystal's structure and ground state.", "The crystal lies 13 meV per atom above another structure of this formula, one built by analogy with a form of GaCrSe₃, in space group Pnma."]}, "run_times": {"this_property": ["Drawing of randomly displaced supercells: 2 s on 4 vCPUs (Intel Xeon).", "r²SCAN+rVV10 single point, 146 runs (spin-polarised): from 8 s (30 atoms, 12 k-points) to 28 s (50 atoms, 24 k-points) on 16 vCPUs, summing to 35 min.", "PBEsol+U single point (10 atoms, 60 k-points, spin-polarised): 13 s on 4 vCPUs (AMD EPYC).", "PBEsol+U relaxation, 2 runs (10 atoms, spin-polarised): 12 s (240 k-points, 2 steps) and 14 s (135 k-points, 8 steps) on 16 vCPUs (AMD EPYC).", "PBEsol+U single point with band energies (10 atoms, 240 k-points, bands at 63 k-points, spin-polarised): 14 s on 16 vCPUs (AMD EPYC).", "PBEsol+U single point with band energies, 2 runs (10 atoms, 240 k-points, bands at 26 k-points, spin-polarised): 31 to 34 s each on 4 vCPUs (AMD EPYC).", "PBEsol+U DFPT permittivity and Born charges with their ground state (10 atoms, 120 k-points, further k-points of its own for the field's response, spin-polarised): 46 s on 16 vCPUs (AMD EPYC).", "phono3py and FourPhonon, phonon Boltzmann transport with three-phonon scattering and randomly sampled four-phonon processes, after a fit of force constants to given forces (10 atoms, 918 three-phonon q-points): 4.0 min on 16 vCPUs (Intel Xeon).", "Together these used 11 vCPU-hours."]}}